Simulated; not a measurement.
{"material": "amorphous SiO₂/largely crystalline HfO₂ with an oxide layer of 75% Be and 25% In", "family": "dipole layers between amorphous silica and largely crystalline hafnia", "design": {"dopant": "In", "codopant": "Be", "share": 75}, "added_cations_1e14_per_cm2": {"Be": 5.44, "In": 1.81}, "method": "Learned potentials made this structure. NEP89 quenched the two films, and PET-MAD relaxed them, and then, with every mass set to 25 u, melted the middle of the stack at 5000 K, held it at 3200 K for 4.5 ps, cooled it to 1400 K in 9 ps and then to 100 K, and relaxed it. r²SCAN at 500 eV (PAW, Γ point, dipole correction) then relaxed it for up to 12 steps, towards 0.12 eV/Å. Atoms tagged 0 stayed where the potentials put them, and those tagged 2 moved as one body. The undoped stacks' and crystalline oxides' values were calculated beforehand in the DFT code, with the same PAW files. A threshold shift is the vacuum step of a blank, which is the same stack with a layer of HfO₂, less this stack's.", "check_against_measurements": "This method missed its check: for six elements, differences between mean shifts were 0.32 V off, where 0.25 was allowed and predicting no change gives 0.44. That supports a large change's direction, and not its size. The other quantities are unchecked. No measured shift was compared for Be. No measured shift was compared for In.", "limits": "There is no silicon channel, gate metal or fixed charge, and the layer was put at the interface by hand. The potentials have no explicit long-range electrostatics. PET-MAD's energies favour large dipoles more than r²SCAN's do, so it probably exaggerates differences between layers. The slab's free faces can set its gap. The melt's height is fixed by an assumed volume for each oxide, which the added thickness mostly repeats.", "note": "This is one small glass. Its step scatters from glass to glass by 0.6 to 1.2 V, depending on the layer, so only the mean of many is a prediction. A state's shares are as the DFT code divides it among the atoms, and another division would give other shares.", "zero_of_the_shifts": "The blank only adds HfO₂ to HfO₂, which should shift nothing, yet its vacuum step lies 0.26 ± 0.05 V from that of the stack with no layer, for an unknown cause. So the zero of these shifts is unsure by about that much, and those from the blank were mostly more negative than the measured ones.", "threshold_shift_of_all_cells_V": {"mean": 0.143, "standard_error": 0.076, "cells": 128, "mean_from_the_stack_with_no_layer": 0.407}, "r2SCAN": {"vacuum_step_hafnia_less_silica_eV": -2.58, "slab_gap_eV": 3.491, "highest_filled_state_shares": {"O": 0.94, "Si": 0.04, "Hf": 0.0, "Be": 0.02, "In": 0.0}, "lowest_empty_state_shares": {"O": 0.5, "Si": 0.01, "Hf": 0.3, "Be": 0.02, "In": 0.17}, "threshold_shift_V": 0.656, "largest_force_left_eV_per_angstrom": 0.11, "dopants": {"Be": {"effective_coordination_number": 3.03, "oxygen_bond_angstrom": 1.562, "share_of_its_oxygens_on_Si": 0.42, "share_of_its_oxygens_on_Hf": 0.63}, "In": {"effective_coordination_number": 4.47, "oxygen_bond_angstrom": 2.127, "share_of_its_oxygens_on_Si": 0.38, "share_of_its_oxygens_on_Hf": 0.62}}, "Si_O_Si_bridges": 43, "oxygens_on_one_Si": 10, "O_O_bonds": 0}, "structure_from_the_learned_potentials": {"cell_angstrom": [10.5, 10.5, 28.0], "elements": "O O O O O Si O Si O O O O Si O Si O Si O Si O O O O Si O Si Si Si O Si O O O Si O Si Si O Si Si O O Si O O Si O Si O O O O O O O Si Si O O O O Si O O O O O O Si O O Si O O O O Hf O Hf Hf Hf Hf O O O O O O O Hf O O O O O O Hf O Hf Hf O O O O O O Hf O O O O Hf O Hf O O O Hf O Hf O O O O Hf O O O O O Hf Hf Hf O O Hf Hf O O Hf O Hf Hf Hf O O O Be Be O Be O In O O Be O In Be Be O", "tags": "11101000101010011001111111101001000111111101001000110011101000000100001011211122222121222121112122121111212211212121222222112212221211111211211211111111111111111", "positions_angstrom": [[3.392, 2.06, 9.783], [2.469, 7.631, 9.815], [6.394, 6.72, 12.233], [7.817, 4.798, 8.023], [8.002, 10.363, 14.051], [1.522, 1.25, 6.272], [5.402, 3.393, 7.766], [4.64, 0.647, 6.403], [5.535, 10.122, 13.137], [2.52, 8.545, 5.452], [4.106, 4.728, 9.799], [1.077, 5.396, 6.752], [4.192, 0.712, 9.406], [9.558, 6.74, 7.984], [8.636, 4.002, 6.866], [9.616, 1.134, 9.627], [5.722, 5.645, 13.231], [3.071, 0.876, 6.158], [10.462, 2.067, 8.625], [4.042, 8.579, 11.668], [7.632, 2.535, 14.125], [7.498, 6.759, 9.717], [6.449, 8.501, 15.057], [9.408, 5.494, 11.778], [7.459, 6.632, 17.246], [2.695, 7.662, 11.422], [5.349, 9.544, 11.635], [1.106, 8.886, 6.169], [8.995, 7.206, 11.774], [4.436, 5.568, 5.771], [0.708, 10.421, 5.709], [0.862, 3.044, 9.616], [4.964, 9.688, 5.769], [10.241, 6.297, 6.564], [1.336, 2.779, 5.666], [6.447, 10.017, 14.464], [3.686, 4.714, 11.365], [9.267, 1.444, 12.277], [2.002, 2.441, 10.592], [10.156, 0.678, 11.138], [4.552, 6.321, 14.211], [9.516, 5.204, 10.169], [2.011, 4.146, 6.298], [9.938, 9.628, 11.292], [1.316, 8.785, 7.796], [4.153, 4.334, 8.25], [1.23, 1.187, 11.3], [5.995, 3.208, 6.241], [0.04, 7.7, 5.786], [4.352, 5.691, 7.391], [3.081, 6.136, 11.861], [5.972, 0.796, 15.402], [7.597, 3.036, 6.136], [9.241, 5.176, 5.897], [2.967, 10.168, 9.376], [8.749, 1.323, 13.792], [7.409, 7.421, 11.196], [9.753, 3.099, 7.607], [6.773, 8.899, 11.13], [5.626, 4.54, 5.376], [3.855, 8.33, 7.691], [4.02, 8.399, 6.061], [4.667, 7.1, 5.325], [5.421, 1.825, 5.637], [1.115, 1.322, 7.817], [5.158, 0.294, 10.622], [2.792, 3.655, 7.652], [5.012, 0.698, 7.987], [2.661, 8.774, 8.713], [3.067, 4.83, 5.257], [2.578, 3.557, 11.623], [8.626, 5.834, 8.952], [5.894, 8.222, 19.151], [4.095, 2.481, 17.223], [2.265, 1.988, 22.742], [5.021, 4.539, 12.268], [4.266, 9.128, 18.669], [2.192, 3.003, 18.844], [7.514, 8.386, 22.315], [2.263, 5.799, 21.22], [0.514, 8.387, 22.318], [0.514, 3.135, 22.317], [7.515, 6.912, 20.927], [9.217, 5.718, 19.147], [0.514, 9.637, 20.733], [8.013, 9.465, 17.118], [0.515, 1.664, 20.927], [5.765, 7.241, 22.741], [0.515, 4.387, 20.735], [9.14, 2.896, 16.295], [9.262, 9.68, 22.688], [2.091, 6.877, 15.285], [2.395, 5.529, 19.028], [9.225, 3.437, 18.346], [9.263, 1.988, 22.741], [9.167, 10.367, 19.161], [4.015, 8.385, 22.318], [7.513, 1.663, 20.927], [1.895, 1.567, 17.345], [5.763, 5.799, 21.219], [0.686, 3.138, 16.822], [2.361, 0.23, 18.954], [9.3, 4.492, 15.028], [4.269, 7.81, 17.057], [2.264, 7.239, 22.743], [3.904, 5.055, 16.809], [5.763, 0.55, 21.217], [9.264, 7.239, 22.743], [5.638, 5.494, 19.086], [0.246, 5.459, 12.652], [4.012, 4.385, 20.736], [2.552, 6.66, 17.223], [7.514, 9.636, 20.731], [0.385, 5.687, 14.601], [4.012, 9.635, 20.734], [8.079, 1.386, 17.199], [2.262, 9.68, 22.691], [2.263, 0.55, 21.218], [0.514, 6.914, 20.928], [9.264, 0.551, 21.216], [5.764, 1.99, 22.742], [5.763, 4.431, 22.693], [6.76, 5.278, 14.434], [5.939, 3.025, 18.956], [7.514, 3.135, 22.318], [4.014, 1.663, 20.928], [0.5, 5.843, 17.233], [4.014, 6.912, 20.931], [7.512, 4.386, 20.734], [2.261, 4.43, 22.694], [6.114, 1.743, 17.416], [9.264, 5.8, 21.218], [7.404, 4.606, 18.51], [9.791, 8.018, 18.307], [2.219, 8.238, 18.448], [0.638, 9.486, 18.711], [4.101, 4.036, 18.669], [9.263, 4.429, 22.691], [0.234, 0.303, 17.275], [7.803, 8.615, 18.865], [5.764, 9.681, 22.69], [0.576, 4.233, 18.589], [3.414, 3.287, 15.345], [4.014, 3.135, 22.319], [4.994, 3.024, 14.398], [2.484, 1.568, 15.495], [8.267, 4.642, 12.464], [3.04, 6.044, 14.363], [6.17, 2.158, 14.501], [5.453, 0.276, 18.646], [9.916, 6.557, 18.077], [7.112, 3.651, 16.772], [5.66, 6.525, 16.073], [9.83, 1.567, 14.938], [1.344, 8.04, 12.163], [10.391, 8.329, 11.825], [2.302, 4.653, 14.391], [8.37, 8.001, 15.713], [8.013, 4.333, 13.967], [8.993, 0.223, 17.575], [9.896, 7.359, 14.719]]}, "structure_after_r2SCAN": {"cell_angstrom": [10.5, 10.5, 28.0], "elements": "O O O O O Si O Si O O O O Si O Si O Si O Si O O O O Si O Si Si Si O Si O O O Si O Si Si O Si Si O O Si O O Si O Si O O O O O O O Si Si O O O O Si O O O O O O Si O O Si O O O O Hf O Hf Hf Hf Hf O O O O O O O Hf O O O O O O Hf O Hf Hf O O O O O O Hf O O O O Hf O Hf O O O Hf O Hf O O O O Hf O O O O O Hf Hf Hf O O Hf Hf O O Hf O Hf Hf Hf O O O Be Be O Be O In O O Be O In Be Be O", "tags": "11101000101010011001111111101001000111111101001000110011101000000100001011211122222121222121112122121111212211212121222222112212221211111211211211111111111111111", "positions_angstrom": [[3.425, 2.058, 9.769], [2.484, 7.626, 9.826], [6.495, 6.674, 12.238], [7.817, 4.798, 8.023], [8.112, 10.252, 13.939], [1.522, 1.25, 6.272], [5.402, 3.393, 7.766], [4.64, 0.647, 6.403], [5.59, 10.079, 13.121], [2.52, 8.545, 5.452], [4.124, 4.739, 9.794], [1.077, 5.396, 6.752], [4.208, 0.7, 9.402], [9.558, 6.74, 7.984], [8.636, 4.002, 6.866], [9.643, 1.092, 9.601], [5.844, 5.554, 13.191], [3.071, 0.876, 6.158], [10.462, 2.067, 8.625], [4.107, 8.542, 11.649], [7.798, 2.424, 14.11], [7.522, 6.766, 9.721], [6.586, 8.395, 14.98], [9.475, 5.453, 11.744], [7.683, 6.505, 17.189], [2.753, 7.634, 11.426], [5.394, 9.52, 11.611], [1.106, 8.886, 6.169], [9.063, 7.167, 11.772], [4.436, 5.568, 5.771], [0.708, 10.421, 5.709], [0.87, 3.036, 9.624], [4.964, 9.688, 5.769], [10.241, 6.297, 6.564], [1.336, 2.779, 5.666], [6.567, 9.909, 14.387], [3.74, 4.686, 11.359], [9.339, 1.394, 12.204], [2.033, 2.43, 10.57], [10.228, 0.62, 11.077], [4.69, 6.2, 14.192], [9.533, 5.182, 10.137], [2.011, 4.146, 6.298], [10.034, 9.568, 11.244], [1.316, 8.785, 7.796], [4.153, 4.334, 8.25], [1.287, 1.151, 11.258], [5.995, 3.208, 6.241], [0.04, 7.7, 5.786], [4.352, 5.691, 7.391], [3.162, 6.112, 11.895], [6.138, 0.687, 15.347], [7.597, 3.036, 6.136], [9.241, 5.176, 5.897], [2.978, 10.161, 9.386], [8.881, 1.202, 13.717], [7.479, 7.41, 11.201], [9.753, 3.099, 7.607], [6.83, 8.88, 11.145], [5.626, 4.54, 5.376], [3.855, 8.33, 7.691], [4.02, 8.399, 6.061], [4.667, 7.1, 5.325], [5.421, 1.825, 5.637], [1.115, 1.322, 7.817], [5.189, 0.272, 10.609], [2.792, 3.655, 7.652], [5.012, 0.698, 7.987], [2.661, 8.774, 8.713], [3.067, 4.83, 5.257], [2.622, 3.538, 11.609], [8.626, 5.834, 8.952], [6.079, 7.992, 19.071], [4.332, 2.288, 17.115], [2.48, 1.705, 22.648], [5.111, 4.487, 12.211], [4.456, 8.893, 18.576], [2.402, 2.763, 18.728], [7.73, 8.102, 22.221], [2.478, 5.516, 21.125], [0.73, 8.104, 22.223], [0.73, 2.852, 22.223], [7.73, 6.629, 20.833], [9.435, 5.484, 19.054], [0.729, 9.354, 20.638], [8.212, 9.288, 17.036], [0.73, 1.381, 20.833], [5.981, 6.957, 22.647], [0.73, 4.104, 20.64], [9.325, 2.71, 16.196], [9.478, 9.396, 22.594], [2.249, 6.748, 15.219], [2.59, 5.289, 18.945], [9.427, 3.207, 18.256], [9.479, 1.705, 22.646], [9.384, 10.146, 19.075], [4.23, 8.102, 22.224], [7.729, 1.38, 20.832], [2.072, 1.339, 17.224], [5.979, 5.516, 21.125], [0.877, 2.923, 16.727], [2.562, -0.008, 18.852], [9.459, 4.356, 14.973], [4.46, 7.591, 16.977], [2.479, 6.956, 22.649], [4.071, 4.848, 16.729], [5.978, 0.267, 21.122], [9.479, 6.955, 22.648], [5.843, 5.263, 18.986], [0.345, 5.385, 12.569], [4.227, 4.102, 20.642], [2.726, 6.448, 17.13], [7.729, 9.353, 20.637], [0.543, 5.55, 14.516], [4.228, 9.352, 20.64], [8.286, 1.195, 17.114], [2.477, 9.397, 22.597], [2.479, 0.267, 21.123], [0.73, 6.63, 20.834], [9.48, 0.268, 21.122], [5.979, 1.706, 22.648], [5.979, 4.148, 22.599], [6.899, 5.176, 14.397], [6.153, 2.796, 18.891], [7.729, 2.852, 22.223], [4.23, 1.38, 20.834], [0.693, 5.618, 17.131], [4.229, 6.629, 20.837], [7.727, 4.103, 20.64], [2.476, 4.147, 22.6], [6.316, 1.519, 17.356], [9.48, 5.516, 21.124], [7.617, 4.37, 18.439], [9.994, 7.782, 18.214], [2.411, 8.007, 18.364], [0.828, 9.256, 18.607], [4.304, 3.801, 18.568], [9.479, 4.146, 22.596], [0.42, 0.083, 17.177], [7.984, 8.358, 18.734], [5.98, 9.398, 22.596], [0.787, 4.003, 18.488], [3.589, 3.139, 15.259], [4.23, 2.852, 22.224], [5.161, 2.914, 14.297], [2.698, 1.395, 15.4], [8.366, 4.572, 12.443], [3.18, 5.932, 14.267], [6.329, 2.045, 14.455], [5.664, 0.041, 18.561], [10.09, 6.324, 17.954], [7.293, 3.471, 16.698], [5.855, 6.334, 16.031], [10.001, 1.392, 14.838], [1.417, 7.997, 12.202], [10.479, 8.286, 11.824], [2.451, 4.519, 14.334], [8.513, 7.88, 15.575], [8.162, 4.235, 13.937], [9.195, 0.025, 17.503], [10.085, 7.24, 14.663]]}, "run_times": ["melt and quench of 2 cells with the learned potential PET-MAD, 64 runs (161 atoms): 4,097 to 6,039 s each on 4 vCPUs (AMD EPYC).", "r²SCAN relaxation, 128 runs (161 atoms): 120 to 942 s each on 16 vCPUs (AMD EPYC, Intel Xeon).", "HSE06 single point, 4 runs (161 atoms): 430 to 622 s each on 16 vCPUs (AMD EPYC)."]}